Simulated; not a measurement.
{"formula": "Cs3Cu2I5", "space_group": "Pnma", "property": "relaxed structure and ground state", "method": {"name": "MS2", "program": "VASP 6.6.1", "in_general": "The crystal is relaxed with density functional theory in VASP, a plane-wave PAW code, using MS2, a meta-GGA functional, with spin. DFT starts from a learned potential's guess (PET-MAD or PET-OMat) where that lies near the starting structure, and from the starting structure too where the guess goes far. A few collinear magnetic orders are tried wherever a moment survives, and the relaxation keeps the starting symmetry unless such an order lowers it. All this is at 0 K, for perfectly ordered crystals, without zero-point energy, spin–orbit coupling, a Hubbard U or long-range dispersion forces. VASP gives the energies, forces and stresses, and our own optimiser moves the atoms and the cell, with the stress corrected for the finite cutoff. In our tests, runs on one structure settled in states up to 0.17 eV per atom apart, and volumes were up to 8% too small.", "caveats": ["Spin–orbit coupling, which is left out, may narrow this gap. In our tests on 207 iodides, pooled over methods from PBE and r²SCAN to hybrids and G₀W₀, it took 0.2 eV off the gap in the median, and up to 0.5."]}, "structure": {"cell": {"a": 10.264, "b": 11.735, "c": 14.38}, "sites": [["Cs", "4c", 0.09, 0.25, 0.0468], ["Cs", "8d", 0.0526, 0.512, 0.3243], ["Cu", "4c", 0.2126, 0.25, 0.4554], ["Cu", "4c", 0.2346, 0.25, 0.6227], ["I", "4c", 0.1626, 0.25, 0.7886], ["I", "4c", 0.2937, 0.25, 0.2882], ["I", "4c", 0.4661, 0.25, 0.0124], ["I", "8d", 0.1954, 0.5624, 0.0486]], "relaxed_in": "MS2", "starting_structure": "a measured one from the Crystallography Open Database", "before_relaxation": {"space_group": "Pnma", "cell": {"a": 10.174, "b": 11.653, "c": 14.362}, "sites": [["Cs", "4c", 0.0948, 0.25, 0.0506], ["Cs", "8d", 0.0524, 0.5103, 0.3217], ["Cu", "4c", 0.2125, 0.25, 0.4527], ["Cu", "4c", 0.2409, 0.25, 0.6299], ["I", "4c", 0.1574, 0.25, 0.7931], ["I", "4c", 0.3012, 0.25, 0.2837], ["I", "4c", 0.4682, 0.25, 0.0108], ["I", "8d", 0.1918, 0.5609, 0.0516]]}}, "values": {"volume_Å3_per_atom": 43.3, "density_g_per_cm3": 4.45, "formation_energy_eV_per_atom": -1.034, "band_gap_eV": 2.77, "least_direct_gap_eV": 2.77, "magnetic_order": "none"}, "measured": ["Measured at an unlisted temperature: a = 10.174 Å, b = 11.653 Å and c = 14.362 Å (Jiang et al., RSC Advances, 2023; COD 7246300). The relaxed volume is 1.7% larger. In the measured cell, the relaxed fractional coordinates put every atom within 0.13 Å of its measured place. One Cu atom's nearest Cu in the measured crystal lies at 2.56 Å, and in the relaxed one those two lie 2.42 Å apart. Either the calculation or the measurement may be at fault, since published coordinates are often much less sure than the cell."], "notes_on_the_results": {"notes": ["Relaxed Cs₃Cu₂I₅: space group Pnma, 40 atoms in the primitive cell, 43.30 Å³ per atom, 4.45 g/cm³", "Neighbours: Cs1 has 8 I at 3.79 to 4.05 Å and 1 Cu at 3.87 Å [CsI₈ triangular dodecahedron]. Cs2 has 9 I at 3.89 to 4.37 Å and 2 Cu at 3.96 and 4.13 Å. Cu1 has 1 Cu at 2.42 Å and 4 I (1 at 2.54, 1 at 2.57 and 2 at 2.74 Å) [CuI₄ tetrahedron, angles 105 to 119°]. Cu2 has 1 Cu at 2.42 Å and 4 I (1 at 2.50, 2 at 2.55 and 1 at 3.37 Å) [CuI₄, with angles of 89, 108 and 119°]. I1 has 1 Cu at 2.50 Å and 5 Cs (1 at 3.79, 2 at 3.91 and 2 at 4.08 Å). I2 has 1 Cu at 2.54 Å and 6 Cs at 3.86 to 4.37 Å. I3 has 2 Cu at 2.57 and 3.37 Å (46° apart) and 5 Cs (3 at 3.89 and 2 at 3.97 Å). I4 has 2 Cu at 2.55 and 2.74 Å (54° apart) and 5 Cs at 3.82 to 4.27 Å.", "Formation energy: −1.034 eV per atom, from bcc Cs (space group Im-3m), fcc Cu (space group Fm-3m) and solid I₂ (space group Cmce).", "Magnetism: no moments survive from a start with parallel spins.", "Band gap (MS2): 2.77 eV, direct, at Γ. Spin–orbit coupling, which is left out, may narrow this gap. In our tests on 207 iodides, pooled over methods from PBE and r²SCAN to hybrids and G₀W₀, it took 0.2 eV off the gap in the median, and up to 0.5."]}, "run_times": {"this_calculation": ["The learned potential PET-MAD, first guess at the structure, which DFT may not use (40 atoms): 18 s on 4 vCPUs (AMD EPYC).", "VASP, MS2 single point (40 atoms, 4 k-points, spin-polarised, light settings): 18 min on 16 vCPUs (AMD EPYC).", "The learned potential PET-OMat, finite-difference Hessian to precondition DFT's relaxation, 2 runs (40 atoms): 14 to 16 s each on 4 vCPUs (AMD EPYC).", "VASP, MS2 relaxation, 2 runs (40 atoms): 41 min (4 k-points, 5 steps) and 50 min (3×3×3 k-mesh, 3 steps) on 32 vCPUs (Intel Xeon).", "VASP, MS2 single point with band energies (40 atoms, 8 k-points, bands at 48 k-points): 73 min on 32 vCPUs (Intel Xeon).", "Together these used 92 vCPU-hours."]}}